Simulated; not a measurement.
{"series": "A free film of a compound in the phase rutile (P4₂/mnm) with (101) faces, 6 layers of cations thick, in a 2×1 cell, at its crystal's own lattice, with 5 × (H2O taken up) on each face of the cell", "what_changes": "the compound", "about": "These values are gathered from the members' own records, and the series may have further members that aren't given here. A pair of members is compared in the methods that have both. The methods disagree on it if two put it in opposite orders, each by more than any stated margin, and it's otherwise too close to tell if one is within that margin. Signs are counted likewise. A percentage is null where the mean size is within the margin. Agreement between methods doesn't show that they're right.", "quantities": [{"quantity": "the mean surface energy of its two faces, against free H2O at 0 K, in J/m²", "methods_and_checks": ["Single points, in VASP unless another code is named, on r²SCAN+rVV10 structures that the learned potential PET-MAD searched, at 0 K with static nuclei. One-shot HSE06 is HSE06's energy and levels on r²SCAN+rVV10's orbitals, without self-consistency. r²SCAN+rVV10's adsorption energies of water, with no vibrations, against 10 heats measured on oxides' powders: 39% off on average (our mark is 25%), and 10 are too large in size; the changes between them are 59% off (mark 50%), and 26 of 33 go the right way. This missed our marks. r²SCAN+rVV10's adsorption energies of water and ammonia, with no vibrations, against 6 from thermal desorption off single faces of TiO2 and MgO: 24% off on average (our mark is 25%), and 5 are too large in size; the changes between them are 40% off (mark 50%), and 6 of 6 go the right way. This met our marks. r²SCAN+rVV10's surface energies with water, against 7 measured on powders: 62% off on average (our mark is 25%), and 0 are too large in size; the changes between them are 92% off (mark 50%), and 13 of 17 go the right way. This missed our marks. A search with twice the effort, from another seed, found a lower form, by over 0.02 J/m², in 3 of 34 films with an ending or moved ions that keep their phase. The largest gain was 0.09 J/m², or 8% of their mean surface energy. The records give the forms so found, but a film with no such start may have missed as much."], "members": [{"member": "TiO2", "note": "Some of its molecules are on no cation, and its levels depend on how those are turned, so they aren't compared.", "r²SCAN+rVV10": -0.561, "r²SCAN": -0.544, "PBEsol": -0.669, "LDA": -1.093, "one-shot HSE06": -0.381}, {"member": "GeO2", "note": "Some of its molecules are on no cation, and its levels depend on how those are turned, so they aren't compared.", "r²SCAN+rVV10": -0.648, "r²SCAN": -0.629, "PBEsol": -0.79, "LDA": -1.313, "one-shot HSE06": -0.431}], "agreement": {"margin": 0.02, "all methods": {"on_each_member's_sign": {"agree": 2, "disagree": 0}, "on_each_pair's_order": {"agree": 1, "disagree": 0}}, "r²SCAN against r²SCAN+rVV10": {"on_each_member's_sign": {"agree": 2, "disagree": 0}, "on_each_pair's_order": {"agree": 1, "disagree": 0}, "mean_difference": 0.018, "mean_absolute_difference_as_percent_of_the_mean_size": 3.0, "mean_absolute_difference_in_changes_between_members_as_percent_of_their_mean_size": 2.3}, "PBEsol against r²SCAN+rVV10": {"on_each_member's_sign": {"agree": 2, "disagree": 0}, "on_each_pair's_order": {"agree": 1, "disagree": 0}, "mean_difference": -0.125, "mean_absolute_difference_as_percent_of_the_mean_size": 20.7, "mean_absolute_difference_in_changes_between_members_as_percent_of_their_mean_size": 39.1}, "LDA against r²SCAN+rVV10": {"on_each_member's_sign": {"agree": 2, "disagree": 0}, "on_each_pair's_order": {"agree": 1, "disagree": 0}, "mean_difference": -0.598, "mean_absolute_difference_as_percent_of_the_mean_size": 99.0, "mean_absolute_difference_in_changes_between_members_as_percent_of_their_mean_size": 152.9}, "one-shot HSE06 against r²SCAN+rVV10": {"on_each_member's_sign": {"agree": 2, "disagree": 0}, "on_each_pair's_order": {"agree": 1, "disagree": 0}, "mean_difference": 0.199, "mean_absolute_difference_as_percent_of_the_mean_size": 32.8, "mean_absolute_difference_in_changes_between_members_as_percent_of_their_mean_size": 42.5}}}, {"quantity": "the film's energy over the compound's usual crystal, against free H2O at 0 K, in meV per cation", "methods_and_checks": ["Single points, in VASP unless another code is named, on r²SCAN+rVV10 structures that the learned potential PET-MAD searched, at 0 K with static nuclei. One-shot HSE06 is HSE06's energy and levels on r²SCAN+rVV10's orbitals, without self-consistency. r²SCAN+rVV10's adsorption energies of water, with no vibrations, against 10 heats measured on oxides' powders: 39% off on average (our mark is 25%), and 10 are too large in size; the changes between them are 59% off (mark 50%), and 26 of 33 go the right way. This missed our marks. r²SCAN+rVV10's adsorption energies of water and ammonia, with no vibrations, against 6 from thermal desorption off single faces of TiO2 and MgO: 24% off on average (our mark is 25%), and 5 are too large in size; the changes between them are 40% off (mark 50%), and 6 of 6 go the right way. This met our marks. r²SCAN+rVV10's surface energies with water, against 7 measured on powders: 62% off on average (our mark is 25%), and 0 are too large in size; the changes between them are 92% off (mark 50%), and 13 of 17 go the right way. This missed our marks. A search with twice the effort, from another seed, found a lower form, by over 0.02 J/m², in 3 of 34 films with an ending or moved ions that keep their phase. The largest gain was 0.09 J/m², or 8% of their mean surface energy. The records give the forms so found, but a film with no such start may have missed as much."], "members": [{"member": "TiO2", "note": "Some of its molecules are on no cation, and its levels depend on how those are turned, so they aren't compared.", "r²SCAN+rVV10": -145.8, "r²SCAN": -141.3, "PBEsol": -174.0, "LDA": -284.1, "one-shot HSE06": -99.0}, {"member": "GeO2", "note": "Some of its molecules are on no cation, and its levels depend on how those are turned, so they aren't compared.", "r²SCAN+rVV10": -156.2, "r²SCAN": -151.6, "PBEsol": -190.3, "LDA": -316.4, "one-shot HSE06": -103.7}], "agreement": {"margin": 3.0, "all methods": {"on_each_member's_sign": {"agree": 2, "disagree": 0}, "on_each_pair's_order": {"agree": 1, "disagree": 0}}, "r²SCAN against r²SCAN+rVV10": {"on_each_member's_sign": {"agree": 2, "disagree": 0}, "on_each_pair's_order": {"agree": 1, "disagree": 0}, "mean_difference": 4.55, "mean_absolute_difference_as_percent_of_the_mean_size": 3.0, "mean_absolute_difference_in_changes_between_members_as_percent_of_their_mean_size": 1.0}, "PBEsol against r²SCAN+rVV10": {"on_each_member's_sign": {"agree": 2, "disagree": 0}, "on_each_pair's_order": {"agree": 1, "disagree": 0}, "mean_difference": -31.2, "mean_absolute_difference_as_percent_of_the_mean_size": 20.6, "mean_absolute_difference_in_changes_between_members_as_percent_of_their_mean_size": 56.7}, "LDA against r²SCAN+rVV10": {"on_each_member's_sign": {"agree": 2, "disagree": 0}, "on_each_pair's_order": {"agree": 1, "disagree": 0}, "mean_difference": -149.0, "mean_absolute_difference_as_percent_of_the_mean_size": 98.8, "mean_absolute_difference_in_changes_between_members_as_percent_of_their_mean_size": 210.6}, "one-shot HSE06 against r²SCAN+rVV10": {"on_each_member's_sign": {"agree": 2, "disagree": 0}, "on_each_pair's_order": {"agree": 1, "disagree": 0}, "mean_difference": 49.6, "mean_absolute_difference_as_percent_of_the_mean_size": 32.9, "mean_absolute_difference_in_changes_between_members_as_percent_of_their_mean_size": 54.8}}}, {"quantity": "the energy of the change from the bare film, against free H2O at 0 K, in eV for each (H2O taken up)", "methods_and_checks": ["Single points, in VASP unless another code is named, on r²SCAN+rVV10 structures that the learned potential PET-MAD searched, at 0 K with static nuclei. One-shot HSE06 is HSE06's energy and levels on r²SCAN+rVV10's orbitals, without self-consistency. r²SCAN+rVV10's adsorption energies of water, with no vibrations, against 10 heats measured on oxides' powders: 39% off on average (our mark is 25%), and 10 are too large in size; the changes between them are 59% off (mark 50%), and 26 of 33 go the right way. This missed our marks. r²SCAN+rVV10's adsorption energies of water and ammonia, with no vibrations, against 6 from thermal desorption off single faces of TiO2 and MgO: 24% off on average (our mark is 25%), and 5 are too large in size; the changes between them are 40% off (mark 50%), and 6 of 6 go the right way. This met our marks. r²SCAN+rVV10's surface energies with water, against 7 measured on powders: 62% off on average (our mark is 25%), and 0 are too large in size; the changes between them are 92% off (mark 50%), and 13 of 17 go the right way. This missed our marks. A search with twice the effort, from another seed, found a lower form, by over 0.02 J/m², in 3 of 34 films with an ending or moved ions that keep their phase. The largest gain was 0.09 J/m², or 8% of their mean surface energy. The records give the forms so found, but a film with no such start may have missed as much."], "members": [{"member": "TiO2", "note": "Some of its molecules are on no cation, and its levels depend on how those are turned, so they aren't compared.", "r²SCAN+rVV10": -1.262, "r²SCAN": -1.112, "PBEsol": -1.122, "LDA": -1.533, "one-shot HSE06": -0.926}, {"member": "GeO2", "note": "Some of its molecules are on no cation, and its levels depend on how those are turned, so they aren't compared.", "r²SCAN+rVV10": -1.569, "r²SCAN": -1.4, "PBEsol": -1.386, "LDA": -1.884, "one-shot HSE06": -1.175}], "agreement": {"margin": 0.03, "all methods": {"on_each_member's_sign": {"agree": 2, "disagree": 0}, "on_each_pair's_order": {"agree": 1, "disagree": 0}}, "r²SCAN against r²SCAN+rVV10": {"on_each_member's_sign": {"agree": 2, "disagree": 0}, "on_each_pair's_order": {"agree": 1, "disagree": 0}, "mean_difference": 0.159, "mean_absolute_difference_as_percent_of_the_mean_size": 11.3, "mean_absolute_difference_in_changes_between_members_as_percent_of_their_mean_size": 6.2}, "PBEsol against r²SCAN+rVV10": {"on_each_member's_sign": {"agree": 2, "disagree": 0}, "on_each_pair's_order": {"agree": 1, "disagree": 0}, "mean_difference": 0.161, "mean_absolute_difference_as_percent_of_the_mean_size": 11.4, "mean_absolute_difference_in_changes_between_members_as_percent_of_their_mean_size": 14.0}, "LDA against r²SCAN+rVV10": {"on_each_member's_sign": {"agree": 2, "disagree": 0}, "on_each_pair's_order": {"agree": 1, "disagree": 0}, "mean_difference": -0.293, "mean_absolute_difference_as_percent_of_the_mean_size": 20.7, "mean_absolute_difference_in_changes_between_members_as_percent_of_their_mean_size": 14.3}, "one-shot HSE06 against r²SCAN+rVV10": {"on_each_member's_sign": {"agree": 2, "disagree": 0}, "on_each_pair's_order": {"agree": 1, "disagree": 0}, "mean_difference": 0.365, "mean_absolute_difference_as_percent_of_the_mean_size": 25.8, "mean_absolute_difference_in_changes_between_members_as_percent_of_their_mean_size": 18.9}}}, {"quantity": "the mean surface stress, in N/m", "methods_and_checks": ["Single points, in VASP unless another code is named, on r²SCAN+rVV10 structures that the learned potential PET-MAD searched, at 0 K with static nuclei. One-shot HSE06 is HSE06's energy and levels on r²SCAN+rVV10's orbitals, without self-consistency. It hasn't been checked against measurements. A search with twice the effort, from another seed, found a lower form, by over 0.02 J/m², in 3 of 34 films with an ending or moved ions that keep their phase. The largest gain was 0.09 J/m², or 8% of their mean surface energy. The records give the forms so found, but a film with no such start may have missed as much."], "members": [{"member": "TiO2", "note": "Some of its molecules are on no cation, and its levels depend on how those are turned, so they aren't compared.", "r²SCAN+rVV10": -0.76}, {"member": "GeO2", "note": "Some of its molecules are on no cation, and its levels depend on how those are turned, so they aren't compared.", "r²SCAN+rVV10": -2.0}]}]}